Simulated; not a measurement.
{"formula": "CrMnCo2", "space_group": "P4/mmm", "property": "optical response and colour of a metal", "method": {"name": "r²SCAN", "program": "dft", "known_error": "In our tests on 21 metals, its reflectance near 633 nm missed the measured one by 4 percentage points in the median, but by 19 to 28 in copper, TiN and AuAl₂, and in an earlier test by 38 in VN."}, "notes": ["The spectrum is that of independent particles, without local fields or spin–orbit coupling. The free electrons' damping isn't calculated, but taken as 0.1 eV. The transitions between bands are smeared by 0.1 eV, and their lifetimes, which would smooth peaks and dips, are left out.", "A reflectance is a flat surface's at normal incidence, and the colour is that of its mirror reflection in daylight. They and ε are means over polarisations. The film is free-standing and has that mean ε, and the sunlight is AM1.5G. The sphere is far smaller than the wavelength, and a value for a range is a mean over photon energy. The dip is the lowest clear local minimum from 390 to 750 nm, and its place is only rough.", "These are the figures of the magnetic order that is given, and can change much with that order. The plasma energy and colour can be far off if the moments are false.", "The lowest plasmon is taken as the first energy at which ε₁ rises through zero with an ε₂ under 2, or under 5 if that zero is sharp. The strongest peak of energy loss can lie far higher. Over 8 eV ε₁ often grazes zero, so the plasmon can be many eV wide, and another zero could have counted. Its energy hasn't been tested against measurement.", "The remaining notes are on the crystal's structure and ground state.", "r²SCAN puts the magnetic metals Cr, Fe and Co too low in energy beside many of their compounds, so one that has been made can seem unstable, most of all where that element is among its competing phases.", "r²SCAN can give a metal moments that are too large, or that the real one lacks, and can choose the wrong order."], "values": {"unscreened_plasma_energy_of_free_electrons_eV": 4.12, "least_unscreened_plasma_energy_over_polarisations_eV": 4.02, "polarisation_of_plasmon_and_onset": "none, as they are those of the mean ε", "lowest_plasmon_eV": 12.57, "interband_onset_eV": null, "reflectance_percent": {"450 nm": 63, "550 nm": 63, "633 nm": 60, "650 nm": 60}, "permittivity_at_633_nm": {"ε1": 12, "ε2": 38}, "dip_in_reflectance": {"wavelength_nm": 400, "reflectance_percent": 56}, "interband_ε2": {"0.5 eV": 33, "0.75 eV": 24, "1 eV": 20, "1.25 eV": 22, "1.5 eV": 31, "2 eV": 38, "3 eV": 18, "5 eV": 7.1}, "colour_CIELAB": {"L*": 83, "a*": -3, "b*": 0, "C*": 3}, "sunlight_absorbed_by_an_opaque_piece_percent": 41, "daylight_through_a_10_nm_film_percent": 10, "width_of_hyperbolic_range_eV": 0.0, "absorption_of_a_small_sphere_in_water_um2_per_um3": {"400 to 700 nm": 9.3, "700 to 1350 nm": 3.2}, "mean_interband_ε2_from_800_to_2500_nm": 24}, "structure": {"cell": {"a": 3.524, "c": 3.847}, "sites": [["Cr", "1a", 0, 0, 0], ["Mn", "1c", 0.5, 0.5, 0], ["Co", "2e", 0, 0.5, 0.5]], "relaxed_in": "r²SCAN", "starting_structure": "a calculated one from the Alexandria database"}, "ground_state": {"method": "r²SCAN", "program": "dft", "energy_above_hull_meV_per_atom": 140, "magnetic_order": "ferrimagnetic"}, "notes_on_the_results": {"notes": ["The free electrons' plasma energy is 4.12 eV (4.0 across c and 4.3 along c). The mean ε₁ first rises through zero at 0.80 eV, but with an ε₂ of 26 that is too damped to count as a plasmon. The lowest zero that is sharp, or has little loss, is the plasmon at 12.57 eV.", "Up to 8 eV, the mean ε₂ of the transitions between bands has a local peak of 39 at 2.2 eV. It is already over 1 at 0.3 eV, the lowest energy that is looked at, so no onset is given. A clear window, in which it stays under 1 just above the plasmon, is looked for only where the plasmon lies under 5 eV.", "The absorption of a small sphere of it in water has no strong, clear peak between 0.5 and 5 eV, but rises to 72 μm² per μm³ by 5 eV. The sphere's plasmon needs ε₁ near −3.5 and a small ε₂.", "From 2.23 eV to 2.32 eV, ε₁ is negative for one polarisation and positive for another, and that is the widest of several such stretches. But to count as hyperbolic it has to be larger in size than ε₂ in both, and no such range is 0.05 eV wide. Within that stretch it comes nearest at 2.28 eV, where ε is 2.4 + 41i across c and −2.3 + 34i along c."]}, "run_times": {"this_property": ["r²SCAN single point with independent-particle optics (4 atoms, 4,312 k-points, 2,156-point k-mesh for the optics, 70 bands, k·p interpolation between the k-points, spin-polarised): 1.7 min on 4 vCPUs (AMD EPYC)."]}}